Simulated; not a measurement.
{"formula": "Y2Rh5Sb3", "space_group": "Cmc2_1", "property": "orbital make-up of the electronic states", "method": {"name": "r²SCAN, with Löwdin's projections of the states", "program": "our DFT code", "known_error": "In our tests on 61 crystals, our DFT code and VASP agreed within 0.05 eV on a centre and 1 point on a share nine times in ten, but another choice of orbitals often changes a share by 10 to 60% of itself, and typically moves a centre by 0.1 eV, or by 0.3 for an early metal's d and 0.7 for a metal's p."}, "notes": ["Our DFT code projects the states on free atoms' orbitals, made orthogonal by Löwdin's method, and our own script averages over energy, so counts and shares are approximate.", "A shell's centre is the mean energy of the middle 80% of its filled states, over all its element's atoms, and its marks are the means around their 10% and 90% points. Its count includes its share of the bonds, so a formally empty shell has one too.", "Energies are from the Fermi level, and states are counted down to −12 eV, or −17 for Y 4d, Sb 5s and Sb 5p. A shell may have gaps between its marks, so its centre is a mean and needn't be a level. Weight in a distant band can pull a mark far out, and the centre too.", "Densities of states are of both spins, and are converged to about 5%, except beside narrow peaks and in dips. Those at the Fermi level are averaged over about 0.1 eV, so beside a steep edge they take in its tail.", "The rest of the states lies in shells that aren't named, such as most elements' outer s, or in no orbital, as between the atoms. Most metals' empty p shells aren't projected on, so their neighbours' counts and shares take in part of that weight.", "The d shell of Y is wide enough to take in part of the neighbours' states, so its weight in the filled states and at the Fermi level can be too high.", "These states are calculated without spin–orbit coupling, which would split Sb 5p."], "caution": "The crystal's structure or ground state is in some doubt; see the notes after the results.", "values": {"filled_shells": {"Y 4d": {"electrons_per_atom": 2.1, "centre_eV": -2.72, "lower_mark_eV": null, "upper_mark_eV": -0.5}, "Rh 4d": {"electrons_per_atom": 8.5, "centre_eV": -2.42, "lower_mark_eV": -4.6, "upper_mark_eV": -0.9}, "Sb 5s": {"electrons_per_atom": 1.4, "centre_eV": -10.57, "lower_mark_eV": -11.1, "upper_mark_eV": -7.0}, "Sb 5p": {"electrons_per_atom": 3.3, "centre_eV": -4.2, "lower_mark_eV": -5.7, "upper_mark_eV": -1.1}}, "states_at_the_fermi_level_per_eV_per_atom": 0.62, "mean_states_per_eV_per_atom_in_ranges_from_the_fermi_level": {"−1.5 to 0 eV": 0.88, "−0.3 to 0 eV": 0.55, "0 to 0.3 eV": 0.58, "0 to 1.5 eV": 0.49}, "shares_at_the_fermi_level_percent": {"Rh 4d": 53, "Y 4d": 20, "Sb 5p": 19, "Sb 5s": 2, "the rest": 7}, "states_at_the_fermi_level_per_eV_per_atom_of_its_element": {"Y 4d": 0.61, "Rh 4d": 0.65, "Sb 5s": 0.031, "Sb 5p": 0.38}}, "structure": {"cell": {"a": 4.338, "b": 25.248, "c": 6.994}, "sites": [["Y", "4a", 0, 0.0122, 0], ["Y", "4a", 0, 0.3211, 0.0543], ["Rh", "4a", 0, 0.1017, 0.3842], ["Rh", "4a", 0, 0.2061, 0.8925], ["Rh", "4a", 0, 0.2215, 0.3099], ["Rh", "4a", 0, 0.3781, 0.4924], ["Rh", "4a", 0, 0.4466, 0.1544], ["Sb", "4a", 0, 0.11, 0.7614], ["Sb", "4a", 0, 0.2807, 0.6105], ["Sb", "4a", 0, 0.4476, 0.7758]], "relaxed_in": "r²SCAN", "starting_structure": "a calculated one from the Alexandria database"}, "ground_state": {"method": "r²SCAN", "program": "our DFT code", "energy_above_hull_meV_per_atom": 82, "magnetic_order": "none"}, "notes_on_the_results": {"notes": ["Part of Y 4d lies far down, among the s bands, which pull its lower mark down to −7.5 eV, so that isn't given as a value.", "Within 1.5 eV of the Fermi level the density of states, per eV and atom and averaged over about 0.1 eV, is highest (1.42) at −1.25 eV. Within 1.5 eV of the Fermi level it is lowest (0.32) at +1.25 eV.", "The remaining notes are on the crystal's structure and ground state.", "Started from a learned potential's guess instead, DFT relaxes the crystal into another form, with space group Cmc2_1 and 18.79 Å³ per atom, which is 20 meV per atom lower, and which the energy above the hull doesn't count."]}, "run_times": {"this_property": ["Our DFT code, r²SCAN single point with density of states (20 atoms, 320 k-points, 2,250-point k-mesh for the density of states): 4.3 min on 16 vCPUs (AMD EPYC)."]}}